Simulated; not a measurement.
{"formula": "Co3TeO6", "space_group": "C2/c", "property": "Bader charges", "method": {"name": "r²SCAN+U (U = 2.3 eV on Co), with Bader's analysis of the density", "program": "our DFT code", "known_error": "In our tests on over 100 crystals, our DFT code's and VASP's mean charges of an element differed by 0.01 e in the median, and by about 0.3 e at most, in perchlorates, where our DFT code's match a calculation with all the electrons."}, "notes": ["A Bader charge is not an oxidation state: in a salt it's usually smaller, and in an alloy it also counts how the atoms share the space.", "Our own script averages the atoms' charges, and gives any maximum of the density on a bond between two like atoms of a non-metal or metalloid to those atoms.", "The values leave out spin–orbit coupling.", "The remaining notes are on the crystal's structure and ground state.", "In our tests on oxides, the gap in r²SCAN with a U missed measured ones by 0.5 eV on average, and was about as often too wide as too narrow.", "r²SCAN+U can choose the wrong magnetic order, or give one to a crystal that really has none."], "structure": {"cell": {"a": 14.821, "b": 8.857, "c": 10.382, "beta": 95.03}, "sites": [["Co", "4e", 0, 0.1893, 0.25], ["Co", "8f", 0.0247, 0.3456, 0.5379], ["Co", "8f", 0.1398, 0.1446, 0.7687], ["Co", "8f", 0.1637, 0.2929, 0.0544], ["Co", "8f", 0.2038, 0.1381, 0.4261], ["Te", "4a", 0, 0, 0], ["Te", "8f", 0.1617, 0.4996, 0.3006], ["O", "8f", 0.0705, 0.015, 0.1627], ["O", "8f", 0.0728, 0.1602, 0.9336], ["O", "8f", 0.0728, 0.1646, 0.4386], ["O", "8f", 0.0808, 0.486, 0.9377], ["O", "8f", 0.0936, 0.346, 0.2027], ["O", "8f", 0.1038, 0.3422, 0.6968], ["O", "8f", 0.2271, 0.338, 0.8901], ["O", "8f", 0.2372, 0.3506, 0.3955], ["O", "8f", 0.2493, 0.4733, 0.1698]], "relaxed_in": "r²SCAN+U (U = 2.3 eV on Co)", "starting_structure": "a measured one from the Crystallography Open Database"}, "values": {"mean_charges_e": {"Co": 1.41, "Te": 3.4, "O": -1.27}, "mean_basin_volumes_Å3": {"Co": 9.9, "Te": 8.6, "O": 12.4}}, "ground_state": {"method": "r²SCAN+U", "program": "our DFT code", "energy_above_hull_meV_per_atom": 0, "magnetic_order": "antiferromagnetic"}, "run_times": {"this_property": ["Our DFT code, r²SCAN+U single point with Bader charges (60 atoms, 60 k-points, spin-polarised): 9.7 min on 16 vCPUs (AMD EPYC)."]}}